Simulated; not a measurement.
{"series": "Crystals in Pm-3m with 3 Pb and 1 X in the primitive cell: Hall coefficients", "what_changes": "the element X, and at times its site or the structure's type", "about": "These values are gathered from the members' own records, and the series may have further members that aren't given here. A pair of members is compared in the methods that have both. The methods disagree on it if two put it in opposite orders, each by more than any stated margin, and it's otherwise too close to tell if one is within that margin. Signs are counted likewise. A percentage is null where the mean size is within the margin. Agreement between methods doesn't show that they're right.", "quantities": [{"quantity": "the mean weak-field Hall coefficient at 295 K, for equal mean free paths, in 1e-10 m³/C", "methods_and_checks": ["Plane-wave PAW DFT, on perfect crystals at zero pressure, some of which may really be disordered, or stable only at another pressure or temperature. The main method is r²SCAN. Every method takes the main one's 0 K lattice. The transport is semiclassical, and the scattering isn't calculated: all states are assumed to have equal paths. The mean is a third of the Hall tensor's trace, and is negative for electrons. Our Hall coefficients missed their lab check, which was fixed beforehand for equal paths. In 15 nonmagnetic compounds at room temperature, two of them silicides and none an aluminide, the main method's differed from the measured ones by a median 59%, with one sign wrong, and 5 of 14 elements' signs were wrong too. For equal times the compounds' differed by 57%, with no sign wrong. With the phonons' own scattering they differed by 39%, with no sign wrong, in the 14 that gave a value. Most of the measurements are of films or were read off figures, and three doubtful ones were left out. Other studies of three of our worst misses, which we looked for only afterwards, differ from those used by up to tenfold and lie nearer to ours, so these figures may overstate our errors up to twofold."], "members": [{"member": "NaPb3 (Pm-3m)", "r²SCAN": -0.942, "PBEsol": -0.847, "LAK": -1.01, "HSE06": -0.951, "r²SCAN with spin–orbit coupling": -2.99}, {"member": "CaPb3 (Pm-3m)", "note": "Its lattice has imaginary harmonic phonons at 295 K in r²SCAN, of up to 2.8i meV. Whether the real crystal keeps this structure wasn't calculated. In r²SCAN the program warned that its phonons hadn't converged with their meshes.", "r²SCAN": -23.8, "PBEsol": -22.2, "LAK": -24.6, "HSE06": -23.1, "r²SCAN with spin–orbit coupling": -13.0}, {"member": "SrPb3 (Pm-3m)", "note": "Its lattice has imaginary harmonic phonons at 295 K in r²SCAN, PBEsol and RPBE, of up to 5.8i meV. Whether the real crystal keeps this structure wasn't calculated. In r²SCAN, PBEsol and RPBE the program warned that its phonons hadn't converged with their meshes.", "r²SCAN": -28.3, "PBEsol": -24.1, "LAK": -30.9, "HSE06": -27.1, "r²SCAN with spin–orbit coupling": -20.4}, {"member": "YPb3 (Pm-3m)", "r²SCAN": 1.79, "PBEsol": 2.64, "LAK": 1.61, "HSE06": 2.09, "r²SCAN with spin–orbit coupling": 7.95}, {"member": "LaPb3 (Pm-3m)", "note": "The mean Hall coefficient's sign depends on the scattering: r²SCAN's for equal paths is the opposite of that for equal times and the phonons' own scattering in r²SCAN, and so may be wrong.", "r²SCAN": 0.788, "PBEsol": 1.28, "LAK": 0.74, "HSE06": 1.35, "r²SCAN with spin–orbit coupling": 6.51}, {"member": "LuPb3 (Pm-3m)", "r²SCAN": 2.43, "PBEsol": 3.06, "LAK": 2.31, "HSE06": 2.5, "r²SCAN with spin–orbit coupling": 9.14}], "agreement": {"margin": 0.05, "all methods": {"on_each_member's_sign": {"agree": 6, "disagree": 0}, "on_each_pair's_order": {"agree": 15, "disagree": 0}}, "PBEsol against r²SCAN": {"on_each_member's_sign": {"agree": 6, "disagree": 0}, "on_each_pair's_order": {"agree": 15, "disagree": 0}, "mean_difference": 1.31, "mean_absolute_difference_as_percent_of_the_mean_size": 13.6, "mean_absolute_difference_in_changes_between_members_as_percent_of_their_mean_size": 10.4}, "LAK against r²SCAN": {"on_each_member's_sign": {"agree": 6, "disagree": 0}, "on_each_pair's_order": {"agree": 15, "disagree": 0}, "mean_difference": -0.636, "mean_absolute_difference_as_percent_of_the_mean_size": 6.6, "mean_absolute_difference_in_changes_between_members_as_percent_of_their_mean_size": 6.5}, "HSE06 against r²SCAN": {"on_each_member's_sign": {"agree": 6, "disagree": 0}, "on_each_pair's_order": {"agree": 15, "disagree": 0}, "mean_difference": 0.47, "mean_absolute_difference_as_percent_of_the_mean_size": 4.9, "mean_absolute_difference_in_changes_between_members_as_percent_of_their_mean_size": 3.5}, "r²SCAN with spin–orbit coupling against r²SCAN": {"on_each_member's_sign": {"agree": 6, "disagree": 0}, "on_each_pair's_order": {"agree": 15, "disagree": 0}, "mean_difference": 5.87, "mean_absolute_difference_as_percent_of_the_mean_size": 67.8, "mean_absolute_difference_in_changes_between_members_as_percent_of_their_mean_size": 30.7}}}, {"quantity": "the mean weak-field Hall coefficient at 295 K, for equal relaxation times, in 1e-10 m³/C", "methods_and_checks": ["Plane-wave PAW DFT, on perfect crystals at zero pressure, some of which may really be disordered, or stable only at another pressure or temperature. The main method is r²SCAN. Every method takes the main one's 0 K lattice. The transport is semiclassical, and the scattering isn't calculated: all states are assumed to have equal times. The mean is a third of the Hall tensor's trace, and is negative for electrons. Our Hall coefficients missed their lab check, which was fixed beforehand for equal paths. In 15 nonmagnetic compounds at room temperature, two of them silicides and none an aluminide, the main method's differed from the measured ones by a median 59%, with one sign wrong, and 5 of 14 elements' signs were wrong too. For equal times the compounds' differed by 57%, with no sign wrong. With the phonons' own scattering they differed by 39%, with no sign wrong, in the 14 that gave a value. Most of the measurements are of films or were read off figures, and three doubtful ones were left out. Other studies of three of our worst misses, which we looked for only afterwards, differ from those used by up to tenfold and lie nearer to ours, so these figures may overstate our errors up to twofold."], "members": [{"member": "NaPb3 (Pm-3m)", "r²SCAN": -1.04, "PBEsol": -1.04, "LAK": -1.1, "HSE06": -1.02, "r²SCAN with spin–orbit coupling": -2.9}, {"member": "CaPb3 (Pm-3m)", "note": "Its lattice has imaginary harmonic phonons at 295 K in r²SCAN, of up to 2.8i meV. Whether the real crystal keeps this structure wasn't calculated. In r²SCAN the program warned that its phonons hadn't converged with their meshes.", "r²SCAN": -8.17, "PBEsol": -7.4, "LAK": -8.55, "HSE06": -7.64, "r²SCAN with spin–orbit coupling": -0.792}, {"member": "SrPb3 (Pm-3m)", "note": "Its lattice has imaginary harmonic phonons at 295 K in r²SCAN, PBEsol and RPBE, of up to 5.8i meV. Whether the real crystal keeps this structure wasn't calculated. In r²SCAN, PBEsol and RPBE the program warned that its phonons hadn't converged with their meshes.", "r²SCAN": -10.4, "PBEsol": -8.91, "LAK": -11.6, "HSE06": -9.72, "r²SCAN with spin–orbit coupling": -3.21}, {"member": "YPb3 (Pm-3m)", "r²SCAN": 0.497, "PBEsol": 0.868, "LAK": 0.436, "HSE06": 0.666, "r²SCAN with spin–orbit coupling": 4.55}, {"member": "LaPb3 (Pm-3m)", "note": "The mean Hall coefficient's sign depends on the scattering: r²SCAN's for equal paths is the opposite of that for equal times and the phonons' own scattering in r²SCAN, and so may be wrong.", "r²SCAN": -0.192, "PBEsol": -0.023, "LAK": -0.187, "HSE06": 0.106, "r²SCAN with spin–orbit coupling": 3.81}, {"member": "LuPb3 (Pm-3m)", "r²SCAN": 0.992, "PBEsol": 1.25, "LAK": 0.931, "HSE06": 1.06, "r²SCAN with spin–orbit coupling": 4.78}], "agreement": {"margin": 0.05, "all methods": {"on_each_member's_sign": {"agree": 5, "disagree": 1}, "on_each_pair's_order": {"agree": 14, "disagree": 1}}, "PBEsol against r²SCAN": {"on_each_member's_sign": {"agree": 5, "disagree": 0, "too_close_to_tell": 1}, "on_each_pair's_order": {"agree": 15, "disagree": 0}, "mean_difference": 0.51, "mean_absolute_difference_as_percent_of_the_mean_size": 14.4, "mean_absolute_difference_in_changes_between_members_as_percent_of_their_mean_size": 11.2}, "LAK against r²SCAN": {"on_each_member's_sign": {"agree": 6, "disagree": 0}, "on_each_pair's_order": {"agree": 15, "disagree": 0}, "mean_difference": -0.293, "mean_absolute_difference_as_percent_of_the_mean_size": 8.3, "mean_absolute_difference_in_changes_between_members_as_percent_of_their_mean_size": 8.3}, "HSE06 against r²SCAN": {"on_each_member's_sign": {"agree": 5, "disagree": 1}, "on_each_pair's_order": {"agree": 15, "disagree": 0}, "mean_difference": 0.294, "mean_absolute_difference_as_percent_of_the_mean_size": 8.3, "mean_absolute_difference_in_changes_between_members_as_percent_of_their_mean_size": 5.7}, "r²SCAN with spin–orbit coupling against r²SCAN": {"on_each_member's_sign": {"agree": 5, "disagree": 1}, "on_each_pair's_order": {"agree": 14, "disagree": 1}, "mean_difference": 4.09, "mean_absolute_difference_as_percent_of_the_mean_size": 132.8, "mean_absolute_difference_in_changes_between_members_as_percent_of_their_mean_size": 67.4}}}, {"quantity": "the mean weak-field Hall coefficient at 295 K, for the phonons' own scattering, in 1e-10 m³/C", "methods_and_checks": ["Plane-wave PAW DFT, on perfect crystals at zero pressure, some of which may really be disordered, or stable only at another pressure or temperature. The main method is r²SCAN. The linearised Boltzmann equation was solved at 295 K, at each functional's own 0 K lattice and without spin–orbit coupling, with harmonic phonons and their couplings from density-functional perturbation theory. It leaves out thermal expansion, anharmonicity, defects and all other scattering. The mean is a third of the Hall tensor's trace, and is negative for electrons. Our Hall coefficients missed their lab check, which was fixed beforehand for equal paths. In 15 nonmagnetic compounds at room temperature, two of them silicides and none an aluminide, the main method's differed from the measured ones by a median 59%, with one sign wrong, and 5 of 14 elements' signs were wrong too. For equal times the compounds' differed by 57%, with no sign wrong. With the phonons' own scattering they differed by 39%, with no sign wrong, in the 14 that gave a value. Most of the measurements are of films or were read off figures, and three doubtful ones were left out. Other studies of three of our worst misses, which we looked for only afterwards, differ from those used by up to tenfold and lie nearer to ours, so these figures may overstate our errors up to twofold."], "members": [{"member": "NaPb3 (Pm-3m)", "r²SCAN": -0.515, "PBEsol": -0.594, "RPBE": -0.803}, {"member": "CaPb3 (Pm-3m)", "note": "Its lattice has imaginary harmonic phonons at 295 K in r²SCAN, of up to 2.8i meV. Whether the real crystal keeps this structure wasn't calculated. In r²SCAN the program warned that its phonons hadn't converged with their meshes. In PBEsol and RPBE the resistivity hadn't converged with the scattering's mesh. In RPBE the program warned that its phonons hadn't converged with their meshes. There's no value in r²SCAN.", "PBEsol": -8.45, "RPBE": -8.41}, {"member": "SrPb3 (Pm-3m)", "note": "Its lattice has imaginary harmonic phonons at 295 K in r²SCAN, PBEsol and RPBE, of up to 5.8i meV. Whether the real crystal keeps this structure wasn't calculated. In r²SCAN, PBEsol and RPBE the program warned that its phonons hadn't converged with their meshes. There's no value in r²SCAN, PBEsol and RPBE."}, {"member": "YPb3 (Pm-3m)", "note": "In r²SCAN the program puts the Hall tensor's numerical error at over 5%. In RPBE the resistivity hadn't converged with the scattering's mesh.", "r²SCAN": 0.263, "PBEsol": 0.605, "RPBE": 0.707}, {"member": "LaPb3 (Pm-3m)", "note": "In r²SCAN, PBEsol and RPBE the program puts the Hall tensor's numerical error at over 5%.", "r²SCAN": -0.108, "PBEsol": 0.048, "RPBE": 0.022}, {"member": "LuPb3 (Pm-3m)", "note": "In r²SCAN the program warned that its phonons hadn't converged with their meshes.", "r²SCAN": 0.687, "PBEsol": 1.11, "RPBE": 1.22}], "agreement": {"margin": 0.05, "all methods": {"on_each_member's_sign": {"agree": 4, "disagree": 0, "too_close_to_tell": 1}, "on_each_pair's_order": {"agree": 10, "disagree": 0}}, "RPBE against PBEsol": {"on_each_member's_sign": {"agree": 4, "disagree": 0, "too_close_to_tell": 1}, "on_each_pair's_order": {"agree": 10, "disagree": 0}, "mean_difference": 0.0034, "mean_absolute_difference_as_percent_of_the_mean_size": 4.5, "mean_absolute_difference_in_changes_between_members_as_percent_of_their_mean_size": 3.8}, "r²SCAN against PBEsol": {"on_each_member's_sign": {"agree": 3, "disagree": 0, "too_close_to_tell": 1}, "on_each_pair's_order": {"agree": 6, "disagree": 0}, "mean_difference": -0.211, "mean_absolute_difference_as_percent_of_the_mean_size": 42.4, "mean_absolute_difference_in_changes_between_members_as_percent_of_their_mean_size": 29.8}}}, {"quantity": "the transverse magnetoresistance at 295 K, in 10 T and for a path of 10 nm, in %", "methods_and_checks": ["Plane-wave PAW DFT, on perfect crystals at zero pressure, some of which may really be disordered, or stable only at another pressure or temperature. The main method is r²SCAN. Every method takes the main one's 0 K lattice. The transport is semiclassical, and the scattering isn't calculated: all states are assumed to have equal paths. It's a mean over three axes at right angles, and has no lab check."], "members": [{"member": "NaPb3 (Pm-3m)", "r²SCAN": 2.2, "PBEsol": 2.3, "LAK": 2.2, "HSE06": 2.2, "r²SCAN with spin–orbit coupling": 1.8}, {"member": "CaPb3 (Pm-3m)", "note": "Its lattice has imaginary harmonic phonons at 295 K in r²SCAN, of up to 2.8i meV. Whether the real crystal keeps this structure wasn't calculated. In r²SCAN the program warned that its phonons hadn't converged with their meshes.", "r²SCAN": 7.6, "PBEsol": 6.9, "LAK": 7.7, "HSE06": 7.7, "r²SCAN with spin–orbit coupling": 3.1}, {"member": "SrPb3 (Pm-3m)", "note": "Its lattice has imaginary harmonic phonons at 295 K in r²SCAN, PBEsol and RPBE, of up to 5.8i meV. Whether the real crystal keeps this structure wasn't calculated. In r²SCAN, PBEsol and RPBE the program warned that its phonons hadn't converged with their meshes.", "r²SCAN": 7.5, "PBEsol": 6.9, "LAK": 7.8, "HSE06": 7.4, "r²SCAN with spin–orbit coupling": 3.7}, {"member": "YPb3 (Pm-3m)", "r²SCAN": 3.0, "PBEsol": 3.1, "LAK": 2.9, "HSE06": 2.9, "r²SCAN with spin–orbit coupling": 1.5}, {"member": "LaPb3 (Pm-3m)", "r²SCAN": 2.9, "PBEsol": 2.9, "LAK": 2.8, "HSE06": 2.8, "r²SCAN with spin–orbit coupling": 1.4}, {"member": "LuPb3 (Pm-3m)", "r²SCAN": 2.9, "PBEsol": 3.0, "LAK": 2.8, "HSE06": 2.9, "r²SCAN with spin–orbit coupling": 1.7}], "agreement": {"margin": 0.01, "all methods": {"on_each_member's_sign": {"agree": 6, "disagree": 0}, "on_each_pair's_order": {"agree": 9, "disagree": 5, "too_close_to_tell": 1}}, "PBEsol against r²SCAN": {"on_each_member's_sign": {"agree": 6, "disagree": 0}, "on_each_pair's_order": {"agree": 13, "disagree": 0, "too_close_to_tell": 2}, "mean_difference": -0.167, "mean_absolute_difference_as_percent_of_the_mean_size": 6.1, "mean_absolute_difference_in_changes_between_members_as_percent_of_their_mean_size": 15.2}, "LAK against r²SCAN": {"on_each_member's_sign": {"agree": 6, "disagree": 0}, "on_each_pair's_order": {"agree": 13, "disagree": 1, "too_close_to_tell": 1}, "mean_difference": 0.0167, "mean_absolute_difference_as_percent_of_the_mean_size": 2.7, "mean_absolute_difference_in_changes_between_members_as_percent_of_their_mean_size": 6.6}, "HSE06 against r²SCAN": {"on_each_member's_sign": {"agree": 6, "disagree": 0}, "on_each_pair's_order": {"agree": 13, "disagree": 0, "too_close_to_tell": 2}, "mean_difference": -0.0333, "mean_absolute_difference_as_percent_of_the_mean_size": 1.5, "mean_absolute_difference_in_changes_between_members_as_percent_of_their_mean_size": 3.4}, "r²SCAN with spin–orbit coupling against r²SCAN": {"on_each_member's_sign": {"agree": 6, "disagree": 0}, "on_each_pair's_order": {"agree": 9, "disagree": 5, "too_close_to_tell": 1}, "mean_difference": -2.15, "mean_absolute_difference_as_percent_of_the_mean_size": 49.4, "mean_absolute_difference_in_changes_between_members_as_percent_of_their_mean_size": 69.2}}}]}